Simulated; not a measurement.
{"formula": "Cd3Te2Se", "space_group": "Cc", "property": "point defect", "of": {"defect": "Te on Se's site"}, "method": {"name": "HSE06 supercell at one k-point, with the atoms held where r²SCAN+rVV10 left them after a search in PBEsol, and corrected for its size", "program": "VASP 6.6.1, with our DFT code for the band gap and the permittivities, and pydefect 0.10.1 for the correction"}, "notes": ["Charges from +2 to −2 were calculated, in a supercell of 48 atoms whose images lie 11.9 Å apart. There, at one mean-value k-point, away from Γ, VASP relaxed 15 defect structures with PBEsol, and then, with r²SCAN+rVV10, the best at each charge that the defect held. A relaxation stops, often at its first step in the second functional, once it is predicted to gain under 4 meV more in the first or 8 meV in the second, and that gain is counted. One that runs out of steps may have up to 50 meV left. The size correction (after Kumagai and Oba) uses a static permittivity of 10.4.", "An electron that might trap itself beside it wasn't sought. Only the nearest neighbours are listed, so longer bonds may be left out.", "The remaining notes are on the crystal's structure and ground state.", "Without spin–orbit coupling, a narrow gap in r²SCAN+rVV10 of a compound of Sb, Te, Hg or Tl can be too wide as well as too narrow.", "With spin–orbit coupling a gap in r²SCAN+rVV10 is usually too narrow, so it needn't be nearer the real one than the gap without."], "values": {"host_band_gap_eV": 1.47, "stable_charges": [0], "transition_levels": []}, "structure": {"cell": {"a": 7.808, "b": 13.531, "c": 7.801, "beta": 109.37}, "sites": [["Cd", "4a", 0, 0.0756, 0], ["Cd", "4a", 0.0038, 0.2404, 0.5182], ["Cd", "4a", 0.0236, 0.4164, 0.0196], ["Te", "4a", 0.3831, 0.0846, 0.1373], ["Te", "4a", 0.3844, 0.2533, 0.6368], ["Se", "4a", 0.3839, 0.42, 0.138]], "relaxed_in": "r²SCAN+rVV10", "starting_structure": "a calculated one from the Alexandria database"}, "ground_state": {"method": "r²SCAN+rVV10", "program": "our DFT code", "energy_above_hull_meV_per_atom": 7, "magnetic_order": "none"}, "notes_on_the_results": {"notes": ["VASP then ran HSE06 on one of the defect's structures and on the perfect cell, with the atoms held. Those are the states that were stable in r²SCAN or might become so, and the hybrid hasn't tested any other charge. The valence-band top is the perfect cell's highest level, moved by r²SCAN's step from its k-point to the true top, and the gap of 1.5 eV is HSE06's by our DFT code. These values leave out spin–orbit coupling, which narrows the ground state's gap by 0.21 eV.", "The defect is neutral at every Fermi level, with no level found in the gap. No positive state was found to be stable in the gap. No negative state was found to be stable in the gap.", "Counting from the valence-band top, the study from r²SCAN+rVV10's energies, in the same gap, has no level in the gap.", "At a charge of 0, it has 4 Cd at 2.79 Å, where Se had 4 Cd at 2.66 Å."], "on_the_method": {"known_error": "This sort of defect wasn't checked systematically, but donors' levels deeper than 0.1 eV were 0.3 eV from measured ones on average, and anion vacancies' 0.5 eV."}}, "run_times": {"this_property": ["Our DFT code, r²SCAN single point, 2 runs (12 atoms): 49 s (3×3×3 k-mesh) and 52 s (108 k-points) on 4 vCPUs.", "Our DFT code, r²SCAN single point with band energies, 2 runs (12 atoms, 3×3×3 k-mesh): 15 s (bands at 5 k-points) and 65 s (bands at 80 k-points) on 4 vCPUs.", "Our DFT code, HSE06 single point (12 atoms, 36 k-points): 3.1 min on 16 vCPUs (AMD EPYC).", "Our DFT code, r²SCAN single point with band energies (12 atoms, 60 k-points, bands at 4 k-points): 60 s on 4 vCPUs (Intel Xeon Platinum 8259CL).", "Our DFT code, r²SCAN DFPT Γ-point phonons, permittivity and Born charges with their ground state (12 atoms, 4×4×4 k-mesh, 6×6×6 k-mesh for the density and further k-points of its own for the field's response): 17 s on one H100 GPU.", "pydefect, finite-size charge corrections, 12 runs: 2 to 3 s each on 4 vCPUs, summing to 28 s.", "Its runs, timed or not, include those on the perfect crystal, and the semilocal search for the defect's structures."]}}